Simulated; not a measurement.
{"formula": "Au4In", "space_group": "P2_1/c", "property": "Mössbauer parameters", "of": {"nucleus": "197Au"}, "method": {"name": "r²SCAN", "program": "dft", "known_error": "Those of linear gold(I) were 11 to 38% too small, and those of square-planar gold(III) up to 1.9 mm/s off, most of all where the measured one is near zero."}, "notes": ["Spin–orbit coupling is left out, which can move the gradients at and beside Au and In. In our tests it moved some heavy elements' by next to nothing, and Bi's in Bi₂Se₃ by over half.", "Where the asymmetry is near 1, the signs and Vzz's axis say little."], "caution": "The crystal's structure or ground state is in some doubt; see the notes after the results.", "structure": {"cell": {"a": 4.086, "b": 5.663, "c": 9.596, "beta": 114.15}, "sites": [["Au", "4e", 0.1542, 0.0658, 0.4003], ["Au", "4e", 0.4858, 0.2151, 0.7324], ["In", "2a", 0, 0, 0]], "relaxed_in": "r²SCAN", "starting_structure": "a calculated one from the Alexandria database"}, "values": {"sites": {"Au1": {"isomer_shift_mm_per_s": null, "quadrupole_splitting_mm_per_s": -1.45, "Vzz_1e21_V_per_m2": -12.0, "asymmetry": 0.96, "Vzz_axis": "at 37° to its shortest bond (to Au)"}, "Au2": {"isomer_shift_mm_per_s": null, "quadrupole_splitting_mm_per_s": -1.7, "Vzz_1e21_V_per_m2": -15.3, "asymmetry": 0.57, "Vzz_axis": "at 46° to its shortest bond (to Au)"}}}, "ground_state": {"method": "r²SCAN", "program": "dft", "energy_above_hull_meV_per_atom": 51, "magnetic_order": "none"}, "notes_on_the_results": {"notes": ["The parameters are for atoms at rest. Velocities are for the γ ray of 77.3 keV. The splitting has the sign of eQVzz, for the ground level's tabulated quadrupole moment Q of +547 mb (Stone, IAEA, INDC(NDS)-0833, 2021). A site's number counts its element's sites in the structure's order.", "At Au1 the isomer shift comes out as +0.72 mm/s.", "At Au2 the isomer shift comes out as +0.97 mm/s.", "By Löwdin's projections in the DFT code, Au1's d orbitals hold 9.74 electrons, and dxy + dx²−y² − (dxz + dyz)/2 − dz² is +0.02, with z along the axis of Vzz; Au2's d orbitals hold 9.72 electrons, and dxy + dx²−y² − (dxz + dyz)/2 − dz² is +0.01, with z along the axis of Vzz. These counts move charge from anions to cations, so they compare only between sites with like neighbours, and to about 0.03 electron. A positive imbalance makes Vzz more positive, but uneven p orbitals, which aren't counted, often outweigh it.", "The isomer shift is against a source in Pt, from the density at the nucleus by a straight line that is fitted to the measured shifts of 12 sites. It misses those by nearly a fifth of their range, so the shift isn't given as a value.", "The remaining notes are on the crystal's structure and ground state.", "Another structure of this formula, one from Alexandria in space group P-1, lies 48 meV per atom below the crystal."]}, "run_times": {"this_property": ["r²SCAN single point with electric field gradients (10 atoms, 1,960 k-points): 1.9 min on 16 vCPUs (Intel Xeon).", "r²SCAN single point with electric field gradients on a coarser k-mesh as a check (10 atoms, 880 k-points): 69 s on 4 vCPUs (Intel Xeon).", "r²SCAN single point (10 atoms, 432 k-points): 34 s on 16 vCPUs (Intel Xeon).", "Together these used 45 vCPU-minutes."]}}